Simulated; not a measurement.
{"formula": "Ge2TeSe", "space_group": "Pm", "property": "a calculation that gave no result", "of": {"calculation": "a core-hole calculation", "settings": {"element": "Te", "functional": "hse06"}}, "method": {"name": "a core-hole calculation in HSE06, for the crystal as relaxed in r²SCAN+rVV10", "program": "dft"}, "caution": "The crystal's structure or ground state is in some doubt; see the notes after the results.", "structure": {"cell": {"a": 4.276, "b": 4.045, "c": 5.91, "beta": 94.32}, "sites": [["Ge", "1a", 0, 0, 0], ["Ge", "1b", 0.4645, 0.5, 0.4688], ["Te", "1a", 0.9223, 0, 0.5162], ["Se", "1b", 0.3965, 0.5, 0.03]], "relaxed_in": "r²SCAN+rVV10", "starting_structure": "an ordered model of a disordered alloy, made by putting other elements into a structure from the Materials Project or the Crystallography Open Database and relaxing it with the learned potential PET-OMat"}, "ground_state": {"method": "r²SCAN+rVV10", "program": "dft", "energy_above_hull_meV_per_atom": 58, "magnetic_order": "none"}, "notes_on_the_results": {"notes": ["The DFT code gave no binding energy for this hole.", "The remaining notes are on the crystal's structure and ground state.", "The ground state's bands, in r²SCAN+rVV10, touch or overlap only slightly, and that functional can close a real gap."]}, "run_times": {"this_calculation": ["HSE06 single point (4 atoms, 216 k-points): 26 s on 16 vCPUs (AMD EPYC).", "HSE06 ΔSCF core-level binding energy from a ground state and a spin-polarised core-hole run (32 atoms, 3×3×3 k-mesh): 31 min on 32 vCPUs (Intel Xeon).", "Together these used 17 vCPU-hours."]}}